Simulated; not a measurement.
{"formula": "C14H16CoO9", "space_group": "P-1", "property": "magnetic ordering temperature, exchange couplings and magnons", "method": {"name": "r²SCAN+rVV10 fit to collinear orders' energies, with a classical Monte Carlo", "program": "The DFT code and UppASD 6.0.2", "known_error": "On insulators in our tests, it came within a quarter of the measured ordering temperature for 8 of 17, and was mostly too high."}, "notes": ["These values belong to the calculated collinear order, which may well not be the real one, and another order would have others.", "The couplings are from the energies of collinear orders, with the relaxed crystal held. 16 runs were made, in cells of up to 160 atoms. The k-meshes have 10 to 20 points.", "The Curie–Weiss temperature is much rougher than an ordering temperature, and can have the wrong sign where couplings compete.", "With the same couplings, quantum spins S would have mean-field and Curie–Weiss temperatures (S + 1)/S times as large as these classical ones.", "An element's sites are numbered as they come in the structure.", "The remaining notes are on the crystal's structure and ground state.", "Without a U, the gap in r²SCAN+rVV10 of a compound with moments on an open d shell can be several times too narrow.", "r²SCAN+rVV10 can choose the wrong magnetic order, or give one to a crystal that really has none."], "caution": "Some of these results are doubtful; see the notes after them.", "values": {"neel_temperature_K": null}, "structure": {"cell": {"a": 4.647, "b": 5.56, "c": 26.436, "alpha": 89.32, "beta": 90.49, "gamma": 85.87}, "sites": [["Co", "1a", 0, 0, 0], ["Co", "1f", 0.5, 0, 0.5], ["H", "2i", 0.049, 0.5333, 0.6384], ["H", "2i", 0.0461, 0.2955, 0.5056], ["H", "2i", 0.0502, 0.8673, 0.875], ["H", "2i", 0.0641, 0.4157, 0.2764], ["H", "2i", 0.0588, 0.1761, 0.8064], ["H", "2i", 0.0689, 0.9391, 0.4331], ["H", "2i", 0.1808, 0.5402, 0.9644], ["H", "2i", 0.2782, 0.379, 0.4652], ["H", "2i", 0.2006, 0.6351, 0.0967], ["H", "2i", 0.2497, 0.5464, 0.1952], ["H", "2i", 0.3088, 0.6801, 0.6747], ["H", "2i", 0.2722, 0.3231, 0.7279], ["H", "2i", 0.3148, 0.7213, 0.4288], ["H", "2i", 0.385, 0.737, 0.3426], ["H", "2i", 0.3765, 0.8104, 0.1419], ["H", "2i", 0.4114, 0.7311, 0.9686], ["C", "2i", 0.1656, 0.6976, 0.6416], ["C", "2i", 0.2051, 0.0818, 0.3138], ["C", "2i", 0.2024, 0.8484, 0.8442], ["C", "2i", 0.2075, 0.2538, 0.2759], ["C", "2i", 0.2079, 0.0168, 0.8062], ["C", "2i", 0.3486, 0.721, 0.5949], ["C", "2i", 0.3927, 0.8703, 0.3124], ["C", "2i", 0.4023, 0.6441, 0.8439], ["C", "2i", 0.4, 0.2208, 0.235], ["C", "2i", 0.4032, 0.3908, 0.1948], ["C", "2i", 0.4059, 0.9893, 0.766], ["C", "2i", 0.4084, 0.7007, 0.108], ["C", "2i", 0.4175, 0.1619, 0.7266], ["C", "2i", 0.485, 0.1353, 0.9329], ["O", "2i", 0.0304, 0.0966, 0.3547], ["O", "2i", 0.2339, 0.6784, 0.9837], ["O", "2i", 0.2348, 0.1849, 0.9495], ["O", "2i", 0.2495, 0.3187, 0.5001], ["O", "2i", 0.2183, 0.8375, 0.4515], ["O", "2i", 0.2695, 0.8834, 0.5628], ["O", "2i", 0.3475, 0.0439, 0.0535], ["O", "2i", 0.379, 0.492, 0.884], ["O", "2i", 0.4336, 0.4247, 0.4083]], "relaxed_in": "r²SCAN+rVV10", "starting_structure": "a measured one from the Crystallography Open Database"}, "ground_state": {"method": "r²SCAN+rVV10", "program": "dft", "energy_above_hull_meV_per_atom": 166, "magnetic_order": "antiferromagnetic", "kind_of_order_is_decided_in_this_method": false}, "notes_on_the_results": {"notes": ["The fit is too poor for any of the figures below to be given as a value. Such a misfit comes from couplings of more than two spins, from orbitals that are filled differently in different orders, or from longer couplings than could be fitted.", "They are fitted to E = −Σ J e·e over pairs of unit vectors, so a positive J favours parallel spins. There are 7 couplings, out to 13.4 Å, which take in those of longer bonds. Of the couplings, 6 are too small to tell from none, and taken as none. The fit has no separate term for 4 bonds within that reach, the shortest at 7.50 Å, so their couplings are either missing or taken in by others. The fit misses the energies by 0.84 meV per spin, where those energies span 3.5 meV per spin. The spins are Co1 3.0 and Co2 3.0 μB, by the orders' net moments.", "The chief couplings in meV, each with the first atom's number of such neighbours and how their spins lie: Co1–Co1 −1.37 (2 at 4.65 Å, opposed).", "All of one atom's couplings add up to: Co1 +2.73, Co2 0.00 meV. In such a sum each counts as positive where it favours this order. In the model, parallel spins lie 1.4 meV per spin above this order, with the structure held.", "In the model this order is stable against every small turn, so no spiral, canting or other order lies lower.", "In a classical Monte Carlo (UppASD) it orders at 0.25 K, against 11 K in mean field. Its couplings of over a twentieth of the strongest join the spins only into chains. The Monte Carlo's figure then rests on what little holds the order together, and on the shape of the sample that was simulated, so it isn't given as a value. Whether and where the real crystal orders would also depend on quantum fluctuations and on the anisotropy, which is left out. The Curie–Weiss temperature is −5.3 K for these classical spins.", "Magnons, by UppASD's linear spin-wave theory without anisotropy: their band is 1.8 meV wide, and a softer mode lies below the long waves, so no speed is given for them.", "The remaining notes are on the crystal's structure and ground state.", "Its volume ends 5% smaller than in the measured structure from which it began. The calculation leaves out thermal and zero-point expansion."]}, "run_times": {"this_property": ["r²SCAN+rVV10 single point, 16 runs (spin-polarised): from 33 s (80 atoms, 20 k-points) to 1.8 min (160 atoms, 12 k-points) on 16 vCPUs (AMD EPYC), summing to 15 min.", "UppASD, classical Heisenberg Monte Carlo temperature scan with the model's ground state and spin waves (4 spins and 2 couplings per cell, supercells of some thousands of spins): 19 s on 16 vCPUs (Intel Xeon).", "Together these used 4.2 vCPU-hours."]}}